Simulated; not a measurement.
{"formula": "Na3Ho2ScTe6", "space_group": "C2/m", "property": "relaxed structure and formation energy", "method": {"name": "r²SCAN+rVV10", "program": "our DFT code"}, "notes": ["A learned potential took the relaxation's first steps, and DFT finished it. No distortion of lower symmetry was looked for, except any that an order of spins or orbitals brings, so the crystal may be unstable against one.", "The values with spin–orbit coupling rest on a further run, with no atom moved. All the others leave it out. In our tests on six compounds, our DFT code and VASP differed by 0.01 eV per atom on average in the coupling's effect on the formation energy.", "The hull is built from a list of measured and predicted phases of these elements, in the same method. Most of those were relaxed by a learned potential and then loosely by DFT, which in a few left the potential's cell as it was.", "A label such as Na1 counts that element's sites, in the structure's order.", "The formation energy is relative to bcc Na, hcp Ho (taken without spin, though weak 5d moments would lower that metal by about 20 meV per atom in r²SCAN with 4f frozen), hcp Sc (ferromagnetic in r²SCAN+rVV10, unlike the real metal; the moments lower that metal by about 40 meV per Sc atom) and trigonal Te.", "Our list of phases has no other structure of this formula, so none was compared.", "Ho is calculated as trivalent, with its 4f electrons held in the core, so their moment and levels are left out. Its PAW file is pslibrary's, regenerated with an added f projector that was set by agreement with VASP.", "Holding 4f in the core leaves false steps in formation energy from one lanthanide to the next. The energy above the hull mostly cancels these steps. A frozen 4f shell overstates the lanthanides' contraction. In our r²SCAN tests against measured cells, insulators' volumes were typically 2% too large with Pr or Nd and 1 to 2% too small with Dy to Tm, against 0.5% too large with Y, La or Lu.", "The gap in r²SCAN+rVV10 is typically 20 to 30% too narrow, by our tests.", "With spin–orbit coupling a gap in r²SCAN+rVV10 is usually too narrow, so it needn't be nearer the real one than the gap without.", "Its values with spin–orbit coupling are our DFT code's without it, plus the changes that VASP finds in r²SCAN, since our DFT code can't add it with our PAW files that hold 4f electrons in the core."], "structure": {"cell": {"a": 7.481, "b": 12.959, "c": 7.823, "beta": 108.6}, "sites": [["Na", "2a", 0, 0, 0], ["Na", "4g", 0, 0.3299, 0], ["Ho", "4h", 0, 0.1662, 0.5], ["Sc", "2d", 0, 0.5, 0.5], ["Te", "4i", 0.2536, 0, 0.7306], ["Te", "8j", 0.2384, 0.3381, 0.7304]], "relaxed_in": "r²SCAN+rVV10", "before_relaxation": {"source": "a calculated one from the Alexandria database", "space_group": "C2/m", "cell": {"a": 7.544, "b": 13.066, "c": 7.967, "beta": 108.46}, "sites": [["Na", "2a", 0, 0, 0], ["Na", "4g", 0, 0.3298, 0], ["Ho", "4h", 0, 0.1661, 0.5], ["Sc", "2d", 0, 0.5, 0.5], ["Te", "4i", 0.2533, 0, 0.7275], ["Te", "8j", 0.2371, 0.3384, 0.7271]]}}, "values": {"formation_energy_eV_per_atom": -1.507, "energy_above_hull_meV_per_atom": 4, "band_gap_eV": 1.25, "gap_is_direct": false, "least_direct_gap_eV": 1.89, "density_g_per_cm3": 5.59, "volume_Å3_per_atom": 29.95, "magnetic_order_without_4f_moments": "none", "formation_energy_with_spin_orbit_eV_per_atom": -1.493, "band_gap_with_spin_orbit_eV": 0.95, "least_direct_gap_with_spin_orbit_eV": 1.59, "dimensions_of_bonding": 3, "is_polar": false, "nearest_neighbours_Å": {"Sc–Te": 2.96, "Ho–Te": 3.05, "Na–Te": 3.17}, "neighbours": {"Na1": "6 Te (4 at 3.17 and 2 at 3.25 Å) [NaTe₆ octahedron, angles 83 to 97°]", "Na2": "6 Te (2 at 3.17, 2 at 3.20 and 2 at 3.22 Å) [NaTe₆ octahedron, angles 82 to 96°]", "Ho": "6 Te (4 at 3.05 and 2 at 3.06 Å) [HoTe₆ octahedron]", "Sc": "6 Te at 2.96 Å [ScTe₆ octahedron]", "Te1": "1 Sc at 2.96 Å, 2 Ho at 3.05 Å and 3 Na (2 at 3.20 and 1 at 3.25 Å)", "Te2": "1 Sc at 2.96 Å, 2 Ho at 3.05 and 3.06 Å and 3 Na (2 at 3.17 and 1 at 3.22 Å)"}, "lowest_mixture_of_other_formulas": [{"formula": "NaHoTe2", "space_group": "R-3m", "share_of_atoms": 0.667, "formation_energy_eV_per_atom": -1.561, "structure_is_by_analogy": true}, {"formula": "NaScTe2", "space_group": "R-3m", "share_of_atoms": 0.333, "formation_energy_eV_per_atom": -1.409, "structure_is_by_analogy": true}], "energy_above_that_mixture_meV_per_atom": 4}, "notes_on_the_results": {"notes": ["Through its 6 Te, each Na shares edges with 6 Na, 4 Ho and 2 Sc, and corners with 4 Ho and 2 Sc. Through its 6 Te, Ho shares edges with 6 Na, 3 Ho and 3 Sc, and corners with 6 Na. Through its 6 Te, Sc shares edges with 6 Na and 6 Ho, and corners with 6 Na.", "No moments survive from a start with parallel spins.", "The band gap is indirect, from Γ to the zone-boundary point k = (0, 1, 0). The least direct gap lies at Γ. Here k is in the reciprocal axes of the conventional cell.", "In VASP's r²SCAN, the gap with spin–orbit coupling is 0.97 eV, against 1.27 eV without it. Its band edges weren't searched for again with spin–orbit coupling, so its gap with that may be too wide."], "on_the_method": {"known_error": "On compounds with a large volume per atom in our tests, it missed measured formation enthalpies by 0.06 eV per atom and volumes by 1.7% on average. Its competing phases and elements may have used any of our builds. Put on one zero, their energies agreed within 0.13 meV per atom in nine of ten, but about one magnetic run in fifty ended in another state."}}, "run_times": {"relaxation_and_ground_state": ["The learned potential PET-OMat, first guess at the structure, which DFT may not use (12 atoms): 10 s on 4 vCPUs (Intel Xeon).", "Our DFT code, r²SCAN+rVV10 single point (12 atoms, 3×3×3 k-mesh, spin-polarised): 10 s on 4 vCPUs (AMD EPYC).", "Our DFT code, r²SCAN+rVV10 single point (12 atoms, 108 k-points): 12 s on 16 vCPUs (Intel Xeon).", "Our DFT code, r²SCAN+rVV10 relaxation (12 atoms, 3×3×3 k-mesh, 5 steps): 9 s on 16 vCPUs (Intel Xeon).", "Our DFT code, r²SCAN+rVV10 single point with band energies, 3 runs (12 atoms, 3×3×3 k-mesh): from 7 s (bands at 69 k-points) to 10 s (bands at 47 k-points) on 16 vCPUs, summing to 25 s."]}}